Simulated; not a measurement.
{"formula": "ScFe5Al7", "space_group": "Imm2", "property": "magnetic moments under pressure", "method": {"name": "r²SCAN, from cells of slightly less and more volume with the shape and atoms relaxed, at 0 K", "program": "dft", "known_error": "In our tests of r²SCAN on three strongly magnetic metals, the net moment's fall with pressure was within 12% of the measured one in two of them, but three times too small in YFe₂, and in 29 crystals whose d ln m/d ln V was 1 or more, another meta-GGA found no magnetic order in half, and typically differed by a factor of two in the rest."}, "notes": ["The remaining notes are on the crystal's structure and ground state.", "r²SCAN can give a metal moments that are too large, or that the real one lacks, and can choose the wrong order."], "values": {"log_moment_slope_with_log_volume": 1.02, "hydrostatic_bulk_modulus_GPa": 127}, "structure": {"cell": {"a": 4.955, "b": 8.586, "c": 8.594}, "sites": [["Sc", "2a", 0, 0, 0], ["Fe", "2b", 0, 0.5, 0.2696], ["Fe", "8e", 0.2494, 0.2504, 0.7548], ["Al", "2a", 0, 0, 0.3421], ["Al", "2a", 0, 0, 0.6692], ["Al", "2b", 0, 0.5, 0.7294], ["Al", "4d", 0, 0.2954, 0.4994], ["Al", "4d", 0, 0.3395, 0.01]], "relaxed_in": "r²SCAN", "starting_structure": "a calculated one from the Alexandria database"}, "ground_state": {"method": "r²SCAN", "program": "dft", "energy_above_hull_meV_per_atom": 0, "magnetic_order": "ferromagnetic"}, "notes_on_the_results": {"notes": ["With 2% less and more volume (steps of 0.02 in ln V), and the shape and atoms relaxed, in the same magnetic order, the pressure changes by +2.66 and −2.40 GPa, which is a bulk modulus of 127 GPa. Each 1% of volume changes a by 0.32%, b by 0.32% and c by 0.35%.", "The integral of the spin density's size, which is 1.01 μB per atom, changes by −1.99% when squeezed and by +2.10% when stretched, so d ln m/d ln V is 1.02. The net moment changes by −0.142 and +0.155 μB per formula unit."]}, "run_times": {"this_property": ["r²SCAN relaxation in a fixed cell, 6 runs (13 atoms, 500 k-points, spin-polarised): from 30 s to 46 s (both of those: 2 steps) on 16 vCPUs (AMD EPYC), summing to 4.2 min."]}}